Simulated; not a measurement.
{"formula": "Er3CrS6", "space_group": "Pnnm", "property": "electric field gradients and quadrupole couplings", "method": {"name": "r²SCAN", "program": "our DFT code", "known_error": "In our tests on 74 crystals, none a known magnet or with a U, 83 quadrupole couplings lay typically 10% from the measured ones, but small ones can be far off, and in four salts with nearly degenerate d orbitals Fe's Mössbauer splittings were mostly 1.6 to 3 times too large."}, "notes": ["The gradients are for atoms at rest. Vzz is the tensor's principal value of largest size. A coupling is the size of eQVzz/h, for the isotope's tabulated quadrupole moment Q (Stone, IAEA, INDC(NDS)-0833, 2021). A site's number counts its element's sites in the structure's order.", "The gradients are those of the magnetic state, whose order, uneven filling of the orbitals or slight distortion can give a site a gradient or an asymmetry that the structure's symmetry forbids. Where it makes a site's atoms differ, the largest is given. An NQR line leaves out the hyperfine field of that order, which would split it.", "Any hyperfine field from the 4f moments of Er is left out.", "The remaining notes are on the crystal's structure and ground state.", "Er is calculated as trivalent, with its 4f electrons held in the core, so their moment and levels are left out. Its PAW file is pslibrary's, regenerated with an added f projector that was set by agreement with VASP.", "r²SCAN can choose the wrong magnetic order, or give one to a crystal that really has none."], "caution": "Some of these results are doubtful; see the notes after them.", "structure": {"cell": {"a": 13.188, "b": 15.859, "c": 3.729}, "sites": [["Er", "4g", 0.2441, 0.0993, 0], ["Er", "4g", 0.3175, 0.8526, 0], ["Er", "4g", 0.4518, 0.2785, 0], ["Cr", "2a", 0, 0, 0], ["Cr", "2c", 0, 0.5, 0], ["S", "4g", 0.1049, 0.2474, 0], ["S", "4g", 0.119, 0.8902, 0], ["S", "4g", 0.1815, 0.4799, 0], ["S", "4g", 0.1879, 0.7103, 0], ["S", "4g", 0.4162, 0.576, 0], ["S", "4g", 0.4792, 0.0984, 0]], "relaxed_in": "r²SCAN", "starting_structure": "a measured one from the Crystallography Open Database"}, "values": {"sites": {"Er1": {"Vzz_1e21_V_per_m2": null}, "Er2": {"Vzz_1e21_V_per_m2": null}, "Er3": {"Vzz_1e21_V_per_m2": null}, "Cr1": {"Vzz_1e21_V_per_m2": -5.83, "asymmetry": 0.19, "isotope": "53Cr", "quadrupole_coupling_size_MHz": 21.1, "highest_NQR_line_MHz": 10.6}, "Cr2": {"Vzz_1e21_V_per_m2": 1.28, "asymmetry": 0.86, "isotope": "53Cr", "quadrupole_coupling_size_MHz": 4.63, "highest_NQR_line_MHz": 2.59}, "S1": {"Vzz_1e21_V_per_m2": -1.86, "asymmetry": 0.58, "Vzz_axis": "towards a neighbouring Er", "isotope": "33S", "quadrupole_coupling_size_MHz": 3.12, "highest_NQR_line_MHz": 1.64}, "S2": {"Vzz_1e21_V_per_m2": 2.37, "asymmetry": 0.48, "Vzz_axis": "towards a neighbouring Cr", "isotope": "33S", "quadrupole_coupling_size_MHz": 3.98, "highest_NQR_line_MHz": 2.07}, "S3": {"Vzz_1e21_V_per_m2": 1.19, "asymmetry": 0.44, "Vzz_axis": "at 52° to its shortest bond (to Cr)", "isotope": "33S", "quadrupole_coupling_size_MHz": 1.99, "highest_NQR_line_MHz": 1.03}, "S4": {"Vzz_1e21_V_per_m2": -2.45, "asymmetry": 0.32, "Vzz_axis": "at 83° to its shortest bond (to Er)", "isotope": "33S", "quadrupole_coupling_size_MHz": 4.11, "highest_NQR_line_MHz": 2.09}, "S5": {"Vzz_1e21_V_per_m2": -6.1, "asymmetry": 0.51, "Vzz_axis": "at 84° to its shortest bond (to Cr)", "isotope": "33S", "quadrupole_coupling_size_MHz": 10.2, "highest_NQR_line_MHz": 5.33}, "S6": {"Vzz_1e21_V_per_m2": -2.96, "asymmetry": 0.3, "Vzz_axis": "at 89° to its shortest bond (to Cr)", "isotope": "33S", "quadrupole_coupling_size_MHz": 4.97, "highest_NQR_line_MHz": 2.52}}}, "ground_state": {"method": "r²SCAN", "program": "our DFT code", "energy_above_hull_meV_per_atom": 8, "magnetic_order_without_4f_moments": "ferromagnetic", "kind_of_order_is_decided_in_this_method": false}, "notes_on_the_results": {"notes": ["In 10²¹ V/m², Vzz comes out as −9.02 (asymmetry 0.45) at Er1, −8.85 (asymmetry 0.67) at Er2 and +6.52 (asymmetry 0.16) at Er3. That isn't given as a value, since the 4f electrons are frozen as a round shell, which leaves out their own gradient.", "By Löwdin's projections, S4's p orbital along the axis of Vzz holds 1.62 electrons, and the two across it 1.56 each on average; S5's p orbital along the axis of Vzz holds 1.66 electrons, and the two across it 1.54 each on average; S6's p orbital along the axis of Vzz holds 1.63 electrons, and the two across it 1.56 each on average. These counts move charge from anions to cations, so they compare only between sites with like neighbours, and to about 0.03 electron. In our tests an imbalance of under 0.2 electron followed the gradient poorly.", "Where the asymmetry is near 1, Vzz's sign and axis say little.", "The remaining notes are on the crystal's structure and ground state.", "The magnetic order is undecided, since the lowest states are too close to rank with confidence.", "The gap depends on the order: in r²SCAN and on the same k-points, another state, with opposed spins and no net moment, has a gap that is 0.09 eV wider.", "Without a U, the gap in r²SCAN of a compound with moments on an open d shell can be several times too narrow."]}, "run_times": {"this_property": ["Our DFT code, r²SCAN single point with electric field gradients (40 atoms, 60 k-points, spin-polarised): 1.8 min on 16 vCPUs (AMD EPYC).", "Our DFT code, r²SCAN single point (40 atoms, 60 k-points, spin-polarised): 1.9 min on 16 vCPUs (AMD EPYC).", "Together these used 59 vCPU-minutes."]}}